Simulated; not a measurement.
{"formula": "Cs2NaAu2", "space_group": "C2/c", "property": "electric field gradients and quadrupole couplings", "method": {"name": "r²SCAN", "program": "dft", "known_error": "These runs use's own PAW data, which differ from the ground state's."}, "notes": ["The gradients are for atoms at rest. Vzz is the tensor's principal value of largest size. A coupling is the size of eQVzz/h, for the isotope's tabulated quadrupole moment Q (Stone, IAEA, INDC(NDS)-0833, 2021).", "Spin–orbit coupling is left out, which can move the gradients at and beside Au. In our tests it moved some heavy elements' by next to nothing, and Bi's in Bi₂Se₃ by over half."], "caution": "Some of these results are doubtful; see the notes after them.", "values": {"sites": {"Cs": {"Vzz_1e21_V_per_m2": 7.72, "asymmetry": 0.63, "isotope": "133Cs", "quadrupole_coupling_size_MHz": 0.64, "highest_NQR_line_MHz": 0.131}, "Na": {"Vzz_1e21_V_per_m2": 0.85, "asymmetry": 0.99, "isotope": "23Na", "quadrupole_coupling_size_MHz": 2.14, "highest_NQR_line_MHz": 1.23}, "Au": {"Vzz_1e21_V_per_m2": -16.1, "asymmetry": 0.79, "Vzz_axis": "towards a neighbouring Au", "isotope": "197Au", "quadrupole_coupling_size_MHz": 213, "highest_NQR_line_MHz": 117}}}, "structure": {"cell": {"a": 12.431, "b": 7.208, "c": 8.739, "beta": 101.81}, "sites": [["Cs", "8f", 0.1466, 0.141, 0.1345], ["Na", "4e", 0, 0.565, 0.25], ["Au", "8f", 0.1477, 0.3417, 0.5121]], "relaxed_in": "r²SCAN", "starting_structure": "a calculated one from the Alexandria database"}, "ground_state": {"method": "r²SCAN", "program": "dft", "energy_above_hull_meV_per_atom": 30, "magnetic_order": "none"}, "notes_on_the_results": {"notes": ["By Löwdin's projections in the DFT code, Au's d orbitals hold 9.82 electrons, and dxy + dx²−y² − (dxz + dyz)/2 − dz² is 0.00, with z along the axis of Vzz. These counts move charge from anions to cations, so they compare only between sites with like neighbours, and to about 0.03 electron. A positive imbalance makes Vzz more positive, but uneven p orbitals, which aren't counted, often outweigh it.", "The gradient at Au is less sure than the known error says. Those of linear gold(I) were 11 to 38% too small, and those of square-planar gold(III) up to 1.9 mm/s off, most of all where the measured one is near zero.", "At Cs and Na, a coarser mesh of k-points may change the gradient by up to a quarter, or by 0.04 × 10²¹ V/m² where it is small.", "Where the asymmetry is near 1, Vzz's sign and axis say little."]}, "run_times": {"this_property": ["r²SCAN single point with electric field gradients (10 atoms, 1,080 k-points): 3.7 min on 16 vCPUs (Intel Xeon).", "r²SCAN single point with electric field gradients on a coarser k-mesh as a check (10 atoms, 525 k-points): 2.5 min on 4 vCPUs (Intel Xeon).", "r²SCAN single point (10 atoms, 245 k-points): 10 s on 16 vCPUs (AMD EPYC).", "Together these used 72 vCPU-minutes."]}}